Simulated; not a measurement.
{"fragment": "Mo(OH)F4", "formula": "MoHOF4", "face": "Mo(110)", "about": "Part of a network of reactions for the thermal atomic layer deposition of Mo on itself. The slab was cut from the crystal at rev-vdW-DF2's lattice (a = 3.149 Å), and is 6.7 Å thick, with its lowest 50% of atoms held. In rev-vdW-DF2's tests of this slab with Cl, CO and an adatom, a finer k-mesh than the energies' moved an energy of adsorption by up to 0.03 eV (1.5%), a wider cell (where the site was the same) by 0.02 eV (0.8%), and more held layers by 0.02 eV (0.9%), where the percentages are of those energies' mean size. ", "method": "Plane-wave PAW DFT. rev-vdW-DF2 made the structures and vibrations, from starts that learned potentials proposed, and r²SCAN+rVV10, optB88-vdW and RPBE are single points on those structures. optB88-vdW is close kin to rev-vdW-DF2, so their agreement shows little, and RPBE has no dispersion, so it binds large fragments too weakly. A star marks what is adsorbed. Each fragment is alone in its cell on a clean face, where a film that grows is crowded and rough. Energies are electronic, with no zero-point energy unless they say so. The slab is Mo64, with its lowest 32 atoms held, in a cell of 1.12 nm² by 25 Å, with a dipole correction. Its k-mesh is 2×2 shifted for structures and 3×3 for energies, which are extrapolated from a Gaussian smearing of 0.2 eV. Each energy had a search for lower electronic states. rev-vdW-DF2's also tested for a magnet, and the other methods have spin only where it found one. Free molecules and solids were relaxed in rev-vdW-DF2 too, in cells and meshes of their own, and each method has one cutoff for them and the slab. Atoms count as bonded within 1.22 times the sum of their covalent radii plus 0.1 Å, and hollows of different stacking aren't told apart. Wavenumbers are with the slab held still, so by the reduced mass the stretch of a bond to one of its atoms is too low, by up to about half where that atom is much the lighter.", "search": "The learned potential PET-MAD relaxed 112 starts, which were made by docking it at random sites. It then tried 96 changes to the lowest. Another learned potential relaxed 144 more starts. DFT relaxed 5 of the proposed structures.", "known_errors": ["Against 9 binding energies of H, O and small molecules on Ru, Rh and Ir, derived from measurements, the mean absolute error was 0.33 eV (29% of the mean size) in rev-vdW-DF2, 0.49 (43%) in r²SCAN+rVV10, 0.33 (29%) in optB88-vdW and 0.29 (25%) in RPBE. In rev-vdW-DF2, all of them were too strong. RPBE's error is mostly that of NH₃ and two alkanes, which it binds too weakly or not at all. In rev-vdW-DF2, 7 differences between them of over 0.2 eV (0.61 on average) were 25% off, and 100% had the right sign. So rev-vdW-DF2 missed our pass mark (0.2 eV and 25%, with differences under 50% off and 85% right in sign). Trends between faces are barely tested. No measured case had a halogen, a precursor or a large ligand, or was on Mo or a compound.", "In all 26 whole reactions that were checked against tabulated enthalpies (of metal halides, carbonyls and RuO₄), all four methods put the way from the gaseous precursor to the film too far uphill, by a mean 1.6 to 1.9 eV a molecule (47% to 57% of the mean size). Their spread doesn't show this error, and how it's shared among the steps is unknown.", "A random 75 early fragments were searched again, about three times as hard and from another seed. In rev-vdW-DF2 that found a state over 0.1 eV lower (3% of a mean formation energy) in 6 of them, by at most 0.8 eV. The larger ones among them had had about 50 to 65 starts on PET-MAD, where later ones have 112."], "first_starts_that_became_something_else_on_PET-MAD": {"Mo(OH)F3* + F*": 71, "MoF4* + OH*": 10, "Mo(OH)F2* + 2 F*": 2, "MoF2* + OH* + 2 F*": 1}, "formation_energy_eV": {"reaction": "Mo(solid) + 4 HF(g) + H2O(g) → Mo(OH)F4* + 2.5 H2(g)", "rev-vdW-DF2": -4.85, "r²SCAN+rVV10": -5.51, "optB88-vdW": -5.32, "RPBE": -3.2, "range": "2.31 eV, 49% of their mean size (0.66 eV without RPBE)", "signs": "agree"}, "in_rev-vdW-DF2": {"bonded": "Mo to 4 Mo; F to 1 Mo (×3); O to 2 Mo", "bonds_to_the_slab_Å": {"Mo1–Mo(s)": [2.47, 2.94, 2.99, 3.14], "F2–Mo(s)": [2.18], "F4–Mo(s)": [2.13], "F5–Mo(s)": [2.11], "O6–Mo(s)": [2.2, 2.21]}, "own_bonds_Å": {"Mo1–F2": 2.01, "Mo1–F3": 1.91, "Mo1–F4": 2.02, "Mo1–F5": 2.09, "Mo1–O6": 2.26, "O6–H7": 0.98}, "bader_charge_e": -1.6, "bader_charges_e": {"Mo1": 1.6, "F2": -0.67, "F3": -0.62, "F4": -0.66, "F5": -0.67, "O6": -1.14, "H7": 0.57}, "work_function_eV": {"clean": 4.84, "with_it": 5.08}, "d_band_centre_of_the_bonded_atoms_when_clean_eV": -0.21, "largest_move_of_a_slab_atom_Å": 0.15, "wavenumbers_cm-1": "64 91 112 142 198 201 217 242 280 289 313 324 341 408 423 442 470 574 671 855 3522", "poses_and_their_eV_above_it_on_the_structures_mesh": [["Mo to 4 Mo; F to 1 Mo (×3); O to 2 Mo", 0.0], ["Mo to 4 Mo; F to 1 Mo (×3); O to 1 Mo", 0.22], ["Mo to 4 Mo; F to 2 Mo; F to 1 Mo (×2); O to 1 Mo", 0.31]], "structure_Å": "Mo1 0.00 0.00 2.16; F2 1.84 -0.81 2.24; F3 -1.29 -0.62 3.42; F4 1.20 1.62 2.20; F5 -1.37 1.57 2.25; O6 -0.27 -2.21 1.78; H7 -1.03 -2.45 2.35; Mo(s) -0.75 -0.99 0.02; Mo(s) -1.53 1.59 0.14; Mo(s) 2.15 -0.94 0.08; Mo(s) 1.18 1.71 0.08; Mo(s) 0.30 -3.52 0.09"}, "run_times": ["a search for a fragment's poses with the learned potential PET-MAD (71 atoms): 882 s on 16 vCPUs (AMD EPYC).", "relaxations with a learned potential, and not DFT (71 atoms): 26 s on one shared H100.", "rev-vdW-DF2 relaxation of a slab, 6 runs (64 to 71 atoms): 29 to 538 s each on 16 vCPUs (AMD EPYC).", "rev-vdW-DF2 single point on a slab, with a search for lower electronic states, 3 runs (64 to 71 atoms): 20 to 486 s each on 16 vCPUs (AMD EPYC).", "r²SCAN+rVV10 single point on a slab, with a search for lower electronic states, 2 runs (64 to 71 atoms): 166 to 214 s each on 16 vCPUs (AMD EPYC).", "optB88-vdW single point on a slab, with a search for lower electronic states, 2 runs (64 to 71 atoms): 41 to 64 s each on 16 vCPUs (AMD EPYC).", "RPBE single point on a slab, with a search for lower electronic states, 2 runs (64 to 71 atoms): 43 to 45 s each on 16 vCPUs (AMD EPYC).", "rev-vdW-DF2 force constants of an adsorbate by finite differences in the DFT code, 2 runs (71 atoms): 287 to 445 s each on 16 vCPUs (AMD EPYC)."]}